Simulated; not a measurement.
{"formula": "Tl2Zr3OF12", "space_group": "R-3m", "property": "surface energy and band edges", "of": {"face": "(1 0 -1 1)", "terminations": ["3 F, with Zr at 0.38 Å beneath it as cut", "Tl, with OF2 at 1.00 Å beneath it as cut"]}, "method": {"name": "r²SCAN on a slab", "program": "dft"}, "notes": ["The slab's two sides differ, so its energy and stress are their means, and any pair of numbers is in the order of the terminations.", "The slab is bare and stoichiometric. A learned potential (PET-OMat) chose its cut.", "The values leave out spin–orbit coupling.", "The remaining notes are on the crystal's structure and ground state.", "The gap of a halide in r²SCAN is typically 25 to 35% too narrow, by our tests."], "caution": "Some of these results are doubtful; see the notes after them.", "structure": {"cell": {"a": 7.742, "c": 29.855}, "sites": [["Tl", "3a", 0, 0, 0], ["Tl", "3b", 0, 0, 0.5], ["Tl", "6c", 0, 0, 0.1387], ["Zr", "18h", 0.1511, 0.8489, 0.2729], ["O", "6c", 0, 0, 0.2878], ["F", "18f", 0.3517, 0, 0], ["F", "18h", 0.1118, 0.8882, 0.5947], ["F", "18h", 0.1435, 0.8565, 0.2062], ["F", "18h", 0.1645, 0.8355, 0.9254]], "relaxed_in": "r²SCAN", "starting_structure": "a measured one from the Crystallography Open Database", "slab": {"atoms": 108, "thickness_A": 19.6, "surface_cell": {"a": 7.74, "b": 10.91, "gamma": 110.8}}}, "values": {"mean_surface_energy_J_per_m2": null, "ionisation_energy_eV": null, "electron_affinity_eV": null}, "ground_state": {"method": "r²SCAN", "program": "dft", "energy_above_hull_meV_per_atom": 0, "magnetic_order": "none"}, "notes_on_the_results": {"notes": ["As cut, the slab has an electric field inside, from a polar cut or from charge that passes between its sides, and it wasn't relaxed. Another termination of this face needn't have one. Such a field tilts a slab's levels, and makes its energy depend on its thickness. So its figures are unreliable, and none is given as a value.", "The cut breaks 7.6 Tl–F (2.72 to 2.92 Å), 5.1 Zr–F (2.16 to 2.20 Å) and 1.3 Zr–O (2.07 Å) bonds per nm², besides 1.3 Tl–F (3.13 Å) contacts, for the two new faces together."], "on_the_method": {"known_error": "None applies, since it gives no value."}}, "run_times": {"this_property": ["The learned potential PET-OMat, first guess at the structure, which DFT may not use (36 atoms): 9 s on 4 vCPUs (AMD EPYC).", "The learned potential PET-OMat, screening and relaxations of candidate slabs, 5 runs: from 57 s (at most 128 atoms, 1 face) to 7.8 min (at most 200 atoms, 4 faces) on 16 vCPUs, summing to 21 min.", "r²SCAN relaxation in a fixed cell, 4 runs (6 k-points, cell with vacuum): from 73 s (108 atoms, 7 steps) to 7.0 min (180 atoms, 8 steps) on 16 vCPUs, summing to 12 min.", "r²SCAN single point, 19 runs: from 10 s (72 atoms, 4 k-points, cell with vacuum) to 4.7 min (108 atoms, 49 k-points, cell with vacuum) on 16 vCPUs, summing to 28 min.", "r²SCAN single point, 4 runs (36 atoms): from 21 s (3×3×3 k-mesh) to 69 s (30 k-points) on 4 vCPUs (Intel Xeon), summing to 3.0 min.", "r²SCAN single point with band energies, 2 runs (6 k-points, bands at 14 k-points, cell with vacuum): 2.1 min (108 atoms) and 5.7 min (180 atoms) on 16 vCPUs (Intel Xeon).", "r²SCAN single point with band energies (36 atoms, 16 k-points, bands at 1 k-point): 19 s on 4 vCPUs (Intel Xeon).", "HSE06 single point with band energies (36 atoms, 16 k-points, bands at 1 k-point): 20 s on 16 vCPUs (AMD EPYC).", "HSE06 single point, 2 runs (cell with vacuum): 72 s (72 atoms, 4 k-points) and 2.3 min (108 atoms, 2 k-points) on 16 vCPUs.", "Together these used 20 vCPU-hours.", "These runs were for 6 cuts of its faces together."]}}